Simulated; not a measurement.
{"formula": "NaSr2BiS4", "space_group": "Imma", "property": "band gap", "method": {"name": "HSE06, without phonons or spin–orbit coupling, but for the values that name the coupling", "program": "dft", "known_error": "In our tests on 56 compounds of Tl, Pb or Bi, HSE06 without spin–orbit coupling missed the measured gap by 0.5 eV on average, and was usually too wide."}, "notes": ["The change that spin–orbit coupling makes to the gap is from HSE06 made self-consistent with it.", "In our tests on 16 gaps under 4 eV, HSE06 with the coupling was 0.2 eV narrower than measured on average, and it can be 1 eV narrower in an ionic crystal.", "Coordinates of k are in the reciprocal axes of the conventional cell."], "structure": {"cell": {"a": 8.257, "b": 8.379, "c": 11.624}, "sites": [["Na", "4a", 0, 0, 0], ["Sr", "4b", 0, 0, 0.5], ["Sr", "4c", 0.25, 0.25, 0.25], ["Bi", "4d", 0.25, 0.25, 0.75], ["S", "8h", 0, 0.0108, 0.7534], ["S", "8i", 0.2514, 0.25, 0.5063]], "relaxed_in": "r²SCAN+rVV10", "starting_structure": "a calculated one from the Alexandria database"}, "values": {"band_gap_eV": 2.63, "gap_type": "indirect", "valence_top_at": "zone-boundary point k = (0.5, 0, 0.5)", "conduction_bottom_at": "zone-boundary point k = (0, 0.5, 0.5)", "least_direct_gap_eV": 2.7, "least_direct_gap_at": "zone-boundary point k = (0, 0.5, 0.5)", "band_gap_with_spin_orbit_eV": 2.06, "least_direct_gap_with_spin_orbit_eV": 2.13}, "ground_state": {"method": "r²SCAN+rVV10", "program": "dft", "energy_above_hull_meV_per_atom": 46, "band_gap_eV": 2.16, "band_gap_with_spin_orbit_eV": 1.63, "magnetic_order": "none"}, "run_times": {"this_property": ["HSE06 single point with band energies (16 atoms, 3×3×3 k-mesh, bands at 5 k-points): 11 s on 16 vCPUs (AMD EPYC).", "HSE06 single point (16 atoms, 2×2×2 k-mesh): 5 s on 16 vCPUs (AMD EPYC).", "HSE06+SOC single point (16 atoms, 2×2×2 k-mesh): 20 s on 16 vCPUs (AMD EPYC).", "Together these used 9.6 vCPU-minutes."]}}